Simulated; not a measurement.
{"formula": "Y2CoIr4Si3", "space_group": "P-4m2", "property": "orbital make-up of the electronic states", "method": {"name": "r²SCAN, with Löwdin's projections of the states", "program": "our DFT code", "known_error": "In our tests on 61 crystals, our DFT code and VASP agreed within 0.05 eV on a centre and 1 point on a share nine times in ten, but another choice of orbitals often changes a share by 10 to 60% of itself, and typically moves a centre by 0.1 eV, or by 0.3 for an early metal's d and 0.7 for a metal's p."}, "notes": ["Our DFT code projects the states on free atoms' orbitals, made orthogonal by Löwdin's method, and our own script averages over energy, so counts and shares are approximate.", "A shell's centre is the mean energy of the middle 80% of its filled states, over all its element's atoms, and its marks are the means around their 10% and 90% points. Its count includes its share of the bonds, so a formally empty shell has one too.", "Energies are from the Fermi level, and states are counted down to −12 eV, or −17 for Y 4d and Si 3p. A shell may have gaps between its marks, so its centre is a mean and needn't be a level. Weight in a distant band can pull a mark far out, and the centre too.", "Densities of states are of both spins, and are converged to about 5%, except beside narrow peaks and in dips. Those at the Fermi level are averaged over about 0.1 eV, so beside a steep edge they take in its tail.", "The rest of the states lies in shells that aren't named, such as most elements' outer s, or in no orbital, as between the atoms. Most metals' empty p shells aren't projected on, so their neighbours' counts and shares take in part of that weight.", "The d shell of Y is wide enough to take in part of the neighbours' states, so its weight in the filled states and at the Fermi level can be too high.", "These states are calculated without spin–orbit coupling, which would split Ir 5d.", "The remaining notes are on the crystal's structure and ground state.", "r²SCAN puts the magnetic metals Cr, Fe and Co too low in energy beside many of their compounds, so one that has been made can seem unstable, most of all where that element is among its competing phases.", "r²SCAN can give a metal moments that are too large, or that the real one lacks, and can choose the wrong order."], "caution": "The crystal's structure or ground state is in some doubt; see the notes after the results.", "values": {"filled_shells": {"Y 4d": {"electrons_per_atom": 2.1, "centre_eV": -3.01, "lower_mark_eV": -7.7, "upper_mark_eV": -0.4}, "Co 3d": {"electrons_per_atom": 7.6, "centre_eV": -3.22, "lower_mark_eV": -5.1, "upper_mark_eV": -1.0}, "Ir 5d": {"electrons_per_atom": 8.1, "centre_eV": -3.52, "lower_mark_eV": -5.8, "upper_mark_eV": -1.5}, "Si 3p": {"electrons_per_atom": 2.9, "centre_eV": -4.42, "lower_mark_eV": -6.6, "upper_mark_eV": -1.1}}, "states_at_the_fermi_level_per_eV_per_atom": 0.47, "mean_states_per_eV_per_atom_in_ranges_from_the_fermi_level": {"−1.5 to 0 eV": 0.51, "−0.3 to 0 eV": 0.4, "0 to 0.3 eV": 0.56, "0 to 1.5 eV": 0.55}, "shares_at_the_fermi_level_percent": {"Ir 5d": 29, "Y 4d": 23, "Si 3p": 22, "Co 3d": 11, "the rest": 14}, "states_at_the_fermi_level_per_eV_per_atom_of_its_element": {"Y 4d": 0.54, "Co 3d": 0.53, "Ir 5d": 0.34, "Si 3p": 0.34}}, "structure": {"cell": {"a": 4.088, "c": 9.892}, "sites": [["Y", "2g", 0, 0.5, 0.2478], ["Co", "1a", 0, 0, 0], ["Ir", "1c", 0.5, 0.5, 0.5], ["Ir", "1d", 0, 0, 0.5], ["Ir", "2g", 0, 0.5, 0.8681], ["Si", "1b", 0.5, 0.5, 0], ["Si", "2g", 0, 0.5, 0.6299]], "relaxed_in": "r²SCAN", "starting_structure": "a calculated one from the Alexandria database"}, "ground_state": {"method": "r²SCAN", "program": "our DFT code", "energy_above_hull_meV_per_atom": 26, "magnetic_order": "ferromagnetic", "kind_of_order_is_decided_in_this_method": false}, "notes_on_the_results": {"notes": ["Within 1.5 eV of the Fermi level the density of states, per eV and atom and averaged over about 0.1 eV, is highest (0.77) at −1.05 eV. Within 1.5 eV of the Fermi level it is lowest (0.34) at +0.50 eV.", "The remaining notes are on the crystal's structure and ground state.", "The magnetic order is undecided, since the lowest states are too close to rank with confidence."]}, "run_times": {"this_property": ["Our DFT code, r²SCAN single point with density of states (10 atoms, 324 k-points, 1,792-point k-mesh for the density of states, spin-polarised): 50 s on 16 vCPUs (AMD EPYC)."]}}